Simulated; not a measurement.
{"material": "amorphous SiO₂/largely crystalline HfO₂ with an oxide layer of 75% Lu and 25% Ca", "family": "dipole layers between amorphous silica and largely crystalline hafnia", "design": {"dopant": "Ca", "codopant": "Lu", "share": 75}, "added_cations_1e14_per_cm2": {"Ca": 1.81, "Lu": 5.44}, "method": "Learned potentials made this structure. NEP89 quenched the two films, and PET-MAD relaxed them, and then, with every mass set to 25 u, melted the middle of the stack at 5000 K, held it at 3200 K for 4.5 ps, cooled it to 1400 K in 9 ps and then to 100 K, and relaxed it. r²SCAN at 500 eV (PAW, Γ point, dipole correction) then relaxed it for up to 12 steps, towards 0.12 eV/Å. Atoms tagged 0 stayed where the potentials put them, and those tagged 2 moved as one body. The undoped stacks' and crystalline oxides' values were calculated beforehand in the DFT code, with the same PAW files. A threshold shift is the vacuum step of a blank, which is the same stack with a layer of HfO₂, less this stack's.", "check_against_measurements": "This method missed its check: for six elements, differences between mean shifts were 0.32 V off, where 0.25 was allowed and predicting no change gives 0.44. That supports a large change's direction, and not its size. The other quantities are unchecked. No measured shift was compared for Ca. No measured shift was compared for Lu.", "limits": "There is no silicon channel, gate metal or fixed charge, and the layer was put at the interface by hand. The potentials have no explicit long-range electrostatics. PET-MAD's energies favour large dipoles more than r²SCAN's do, so it probably exaggerates differences between layers. The slab's free faces can set its gap. The melt's height is fixed by an assumed volume for each oxide, which the added thickness mostly repeats.", "note": "This is one small glass. Its step scatters from glass to glass by 0.6 to 1.2 V, depending on the layer, so only the mean of many is a prediction. A state's shares are as the DFT code divides it among the atoms, and another division would give other shares.", "zero_of_the_shifts": "The blank only adds HfO₂ to HfO₂, which should shift nothing, yet its vacuum step lies 0.26 ± 0.05 V from that of the stack with no layer, for an unknown cause. So the zero of these shifts is unsure by about that much, and those from the blank were mostly more negative than the measured ones.", "threshold_shift_of_all_cells_V": {"mean": -0.442, "standard_error": 0.078, "cells": 128, "mean_from_the_stack_with_no_layer": -0.178}, "r2SCAN": {"vacuum_step_hafnia_less_silica_eV": -1.519, "slab_gap_eV": 4.362, "highest_filled_state_shares": {"Si": 0.0, "O": 0.88, "Hf": 0.04, "Ca": 0.01, "Lu": 0.08}, "lowest_empty_state_shares": {"Si": 0.0, "O": 0.39, "Hf": 0.61, "Ca": 0.0, "Lu": 0.0}, "threshold_shift_V": -0.393, "largest_force_left_eV_per_angstrom": 0.246, "dopants": {"Ca": {"effective_coordination_number": 4.74, "oxygen_bond_angstrom": 2.397, "share_of_its_oxygens_on_Si": 0.4, "share_of_its_oxygens_on_Hf": 0.8}, "Lu": {"effective_coordination_number": 5.42, "oxygen_bond_angstrom": 2.198, "share_of_its_oxygens_on_Si": 0.6, "share_of_its_oxygens_on_Hf": 0.48}}, "Si_O_Si_bridges": 40, "oxygens_on_one_Si": 16, "O_O_bonds": 0}, "structure_from_the_learned_potentials": {"cell_angstrom": [10.5, 10.5, 29.0], "elements": "Si Si O O O O Si Si O Si Si Si O O Si O O O O O Si Si Si O Si Si O O Si Si O Si O O O O O Si Si O O O O O O O O O O O Si O Si O O O Si O O O Si O O O O O O O O Si Si O O O O O O O O Hf Hf O Hf Hf O O Hf O O Hf Hf O O O Hf O O O O O O O Hf O O Hf Hf Hf Hf O O Hf Hf O O O Hf Hf O O O O O O Hf O O Hf Hf O O O O Hf O O Hf O O O Hf O Hf O Ca O O Ca O O O O Lu Lu Lu O O O Lu O Lu Lu O", "tags": "0101000101110111110101010110000011101111000110111011010110100001100110101222221122222221122112121212111111122221122122211121221212122111112211111111111111111111111", "positions_angstrom": [[0.085, 1.847, 6.42], [1.079, 8.183, 9.442], [5.733, 1.923, 9.083], [1.486, 2.748, 11.456], [9.48, 2.924, 5.789], [9.494, 8.159, 6.36], [8.336, 3.964, 6.416], [0.84, 9.875, 11.907], [6.788, 7.422, 6.13], [3.111, 3.083, 11.428], [6.962, 1.769, 10.196], [4.966, 0.394, 15.643], [6.843, 3.628, 5.841], [3.156, 6.58, 11.3], [4.449, 7.541, 11.382], [3.25, 4.323, 12.474], [5.746, 6.774, 11.953], [2.059, 0.026, 12.743], [8.656, 5.58, 6.312], [10.019, 0.235, 11.432], [0.212, 9.227, 6.711], [0.235, 3.799, 11.474], [4.4, 2.756, 8.688], [9.528, 3.571, 12.607], [8.275, 7.118, 6.792], [8.725, 7.451, 9.935], [1.544, 9.164, 10.624], [4.267, 8.167, 5.349], [3.259, 9.254, 6.099], [3.869, 7.798, 8.467], [1.657, 8.867, 5.988], [5.261, 3.991, 6.102], [7.481, 2.516, 13.801], [8.171, 6.429, 11.079], [10.479, 1.636, 14.946], [4.216, 2.88, 5.477], [4.152, 8.732, 12.447], [2.599, 4.174, 16.193], [7.245, 6.449, 12.445], [3.551, 3.427, 9.884], [1.594, 2.156, 5.871], [10.28, 0.24, 6.224], [2.362, 7.375, 8.895], [4.721, 8.02, 9.841], [8.636, 9.365, 15.98], [8.092, 7.309, 8.412], [8.354, 1.547, 9.395], [0.413, 8.61, 12.883], [7.173, 3.091, 11.134], [3.715, 9.208, 7.67], [7.834, 3.468, 12.58], [8.372, 8.902, 10.575], [5.203, 6.975, 6.028], [7.27, 4.92, 13.012], [8.313, 3.641, 7.996], [5.214, 1.831, 16.305], [8.478, 10.132, 11.634], [0.012, 2.103, 8.022], [10.335, 7.216, 9.835], [4.516, 6.73, 7.468], [3.172, 1.799, 6.148], [5.078, 5.465, 5.402], [3.427, 1.845, 7.759], [0.886, 5.24, 11.859], [9.957, 3.664, 10.062], [3.462, 0.288, 5.592], [4.916, 3.97, 7.714], [3.471, 0.155, 14.929], [7.075, 0.506, 11.265], [9.313, 2.744, 8.89], [2.372, 5.702, 12.429], [0.502, 9.185, 8.33], [2.586, 0.316, 17.814], [4.125, 4.118, 21.838], [1.649, 2.363, 23.596], [4.458, 5.868, 23.65], [9.707, 2.36, 23.651], [1.649, 5.865, 23.597], [2.559, 2.519, 16.192], [9.316, 5.91, 17.86], [3.015, 9.365, 22.123], [6.898, 9.366, 23.595], [5.603, 7.614, 23.225], [0.351, 4.11, 23.226], [4.125, 0.616, 21.839], [1.597, 7.615, 21.638], [0.35, 7.611, 23.224], [2.817, 7.607, 18.093], [0.068, 2.329, 19.66], [0.353, 0.611, 23.226], [8.266, 9.364, 22.123], [9.268, 5.902, 15.846], [7.964, 0.536, 18.044], [9.377, 0.612, 21.838], [1.206, 4.072, 19.5], [6.848, 7.611, 21.638], [5.999, 0.134, 14.421], [1.649, 9.363, 23.596], [0.208, 9.427, 19.571], [6.899, 5.866, 23.598], [8.058, 9.254, 19.906], [2.72, 9.412, 20.007], [6.694, 4.307, 19.588], [7.798, 4.352, 17.936], [4.971, 0.81, 18.887], [1.319, 7.608, 19.452], [9.048, 2.374, 18.147], [3.014, 5.867, 22.123], [5.6, 0.614, 23.226], [4.457, 9.364, 23.65], [6.895, 2.363, 23.595], [4.063, 9.277, 18.404], [9.251, 9.316, 18.042], [9.708, 5.862, 23.648], [1.598, 4.114, 21.64], [10.483, 7.659, 17.826], [8.264, 2.361, 22.124], [8.265, 5.862, 22.123], [4.455, 2.367, 23.651], [7.936, 7.599, 17.868], [2.638, 2.376, 19.886], [2.446, 4.368, 17.892], [9.375, 4.11, 21.839], [7.674, 2.39, 19.853], [3.015, 2.366, 22.123], [6.847, 0.613, 21.639], [8.032, 5.9, 19.966], [5.6, 4.115, 23.227], [1.384, 0.7, 15.957], [6.845, 4.116, 21.64], [5.151, 3.926, 18.379], [1.598, 0.616, 21.638], [9.376, 7.613, 21.836], [6.687, 7.512, 19.493], [8.479, 9.878, 13.229], [5.441, 5.916, 19.868], [6.714, 0.401, 19.594], [0.203, 5.828, 19.516], [4.126, 7.616, 21.836], [9.707, 9.362, 23.65], [1.33, 0.615, 19.473], [5.318, 7.378, 17.836], [4.038, 5.823, 18.333], [5.118, 9.653, 16.672], [6.635, 8.096, 15.943], [1.39, 4.642, 15.303], [2.731, 5.812, 19.975], [6.365, 3.687, 16.031], [4.131, 1.946, 11.843], [10.328, 3.985, 17.675], [5.525, 9.139, 19.78], [2.306, 6.596, 13.738], [3.827, 2.292, 18.01], [8.322, 0.83, 14.86], [9.99, 3.876, 15.262], [4.051, 4.936, 16.188], [0.024, 0.717, 17.625], [0.988, 9.316, 15.455], [2.341, 8.644, 13.978], [7.7, 7.332, 13.72], [9.56, 8.143, 14.482], [4.371, 0.259, 12.878], [8.419, 2.564, 16.251]]}, "structure_after_r2SCAN": {"cell_angstrom": [10.5, 10.5, 29.0], "elements": "Si Si O O O O Si Si O Si Si Si O O Si O O O O O Si Si Si O Si Si O O Si Si O Si O O O O O Si Si O O O O O O O O O O O Si O Si O O O Si O O O Si O O O O O O O O Si Si O O O O O O O O Hf Hf O Hf Hf O O Hf O O Hf Hf O O O Hf O O O O O O O Hf O O Hf Hf Hf Hf O O Hf Hf O O O Hf Hf O O O O O O Hf O O Hf Hf O O O O Hf O O Hf O O O Hf O Hf O Ca O O Ca O O O O Lu Lu Lu O O O Lu O Lu Lu O", "tags": "0101000101110111110101010110000011101111000110111011010110100001100110101222221122222221122112121212111111122221122122211121221212122111112211111111111111111111111", "positions_angstrom": [[0.085, 1.847, 6.42], [1.059, 8.152, 9.421], [5.733, 1.923, 9.083], [1.432, 2.599, 11.404], [9.48, 2.924, 5.789], [9.494, 8.159, 6.36], [8.336, 3.964, 6.416], [0.698, 9.758, 11.864], [6.788, 7.422, 6.13], [3.059, 2.92, 11.387], [6.956, 1.68, 10.133], [4.581, -0.149, 15.702], [6.843, 3.628, 5.841], [3.033, 6.403, 11.306], [4.33, 7.366, 11.369], [3.219, 4.113, 12.484], [5.621, 6.539, 11.862], [1.827, -0.109, 12.814], [8.656, 5.58, 6.312], [9.892, 0.148, 11.433], [0.212, 9.227, 6.711], [0.186, 3.648, 11.498], [4.4, 2.756, 8.688], [9.468, 3.326, 12.583], [8.275, 7.118, 6.792], [8.715, 7.349, 9.922], [1.506, 9.153, 10.6], [4.267, 8.167, 5.349], [3.259, 9.254, 6.099], [3.869, 7.798, 8.467], [1.657, 8.867, 5.988], [5.261, 3.991, 6.102], [7.493, 2.329, 13.808], [8.117, 6.31, 11.03], [9.934, 1.058, 14.978], [4.216, 2.88, 5.477], [3.989, 8.521, 12.457], [1.984, 3.625, 16.156], [7.123, 6.226, 12.342], [3.542, 3.385, 9.897], [1.594, 2.156, 5.871], [10.28, 0.24, 6.224], [2.362, 7.375, 8.895], [4.659, 7.954, 9.879], [8.193, 8.868, 15.93], [8.092, 7.309, 8.412], [8.364, 1.515, 9.352], [0.25, 8.412, 12.704], [7.123, 2.952, 11.116], [3.715, 9.208, 7.67], [7.789, 3.271, 12.549], [8.321, 8.787, 10.531], [5.203, 6.975, 6.028], [7.204, 4.717, 12.914], [8.313, 3.641, 7.996], [4.735, 1.297, 16.373], [8.37, 10.021, 11.554], [0.012, 2.103, 8.022], [10.332, 7.16, 9.821], [4.516, 6.73, 7.468], [3.172, 1.799, 6.148], [5.078, 5.465, 5.402], [3.427, 1.845, 7.759], [0.826, 5.069, 11.93], [9.921, 3.647, 10.075], [3.462, 0.288, 5.592], [4.916, 3.97, 7.714], [3.114, -0.386, 14.98], [7.022, 0.391, 11.151], [9.313, 2.744, 8.89], [2.33, 5.48, 12.459], [0.502, 9.185, 8.33], [2.046, -0.299, 17.774], [3.46, 3.444, 21.812], [0.984, 1.689, 23.569], [3.793, 5.194, 23.623], [9.043, 1.687, 23.624], [0.984, 5.192, 23.57], [2.004, 1.963, 16.117], [8.66, 5.227, 17.937], [2.35, 8.691, 22.096], [6.233, 8.693, 23.568], [4.938, 6.94, 23.198], [-0.314, 3.436, 23.199], [3.46, -0.058, 21.812], [0.933, 6.942, 21.611], [-0.314, 6.938, 23.198], [2.239, 6.988, 18.062], [-0.543, 1.655, 19.703], [-0.311, -0.063, 23.199], [7.601, 8.69, 22.096], [8.248, 4.964, 16.004], [7.424, -0.12, 18.067], [8.713, -0.061, 21.811], [0.587, 3.43, 19.468], [6.183, 6.938, 21.611], [5.631, -0.191, 14.45], [0.984, 8.689, 23.569], [-0.391, 8.768, 19.523], [6.234, 5.193, 23.571], [7.43, 8.588, 19.903], [2.12, 8.764, 19.959], [6.025, 3.651, 19.605], [7.211, 3.606, 18.054], [4.373, 0.194, 18.88], [0.72, 6.939, 19.409], [8.452, 1.725, 18.222], [2.349, 5.194, 22.097], [4.936, -0.06, 23.199], [3.792, 8.69, 23.623], [6.231, 1.689, 23.568], [3.486, 8.664, 18.331], [8.683, 8.666, 18.022], [9.044, 5.188, 23.621], [0.933, 3.441, 21.613], [9.893, 6.954, 17.785], [7.6, 1.687, 22.097], [7.6, 5.188, 22.096], [3.79, 1.694, 23.624], [7.366, 7.01, 17.851], [2.03, 1.722, 19.849], [1.835, 3.746, 17.858], [8.71, 3.436, 21.812], [7.034, 1.708, 19.888], [2.35, 1.693, 22.096], [6.183, -0.06, 21.612], [7.389, 5.254, 19.921], [4.935, 3.442, 23.2], [0.854, 0.185, 15.984], [6.18, 3.442, 21.613], [4.545, 3.316, 18.34], [0.933, -0.057, 21.611], [8.711, 6.939, 21.809], [6.057, 6.877, 19.448], [8.263, 9.672, 13.132], [4.804, 5.29, 19.838], [6.111, -0.256, 19.569], [-0.418, 5.182, 19.564], [3.462, 6.942, 21.81], [9.043, 8.688, 23.623], [0.748, -0.033, 19.443], [4.758, 6.714, 17.758], [3.429, 5.212, 18.278], [4.768, 9.062, 16.669], [6.316, 7.402, 15.873], [0.76, 4.129, 15.298], [2.102, 5.165, 19.938], [5.89, 3.227, 16.164], [4.016, 1.716, 11.763], [9.745, 3.342, 17.754], [4.892, 8.49, 19.735], [2.306, 6.293, 13.823], [3.241, 1.688, 17.971], [7.759, 0.382, 14.887], [9.341, 3.244, 15.24], [3.442, 4.373, 16.181], [-0.493, 0.11, 17.622], [0.6, 8.816, 15.36], [2.097, 8.337, 13.933], [7.49, 7.088, 13.654], [9.276, 8.08, 14.238], [4.005, 0.065, 12.907], [7.836, 1.94, 16.322]]}, "run_times": ["melt and quench of 2 cells with the learned potential PET-MAD, 64 runs (163 atoms): 2,431 to 6,362 s each on 4 vCPUs (AMD EPYC, Intel Xeon).", "r²SCAN relaxation, 128 runs (163 atoms): 152 to 1,458 s each on 16 vCPUs (AMD EPYC, Intel Xeon).", "HSE06 single point, 4 runs (163 atoms): 861 to 1,273 s each on 16 vCPUs (AMD EPYC, Intel Xeon)."]}